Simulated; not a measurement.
{"formula": "CaTi(BO3)2", "space_group": "R-3", "property": "Seebeck coefficient against doping and temperature", "of": {"carriers": "holes"}, "method": {"name": "Boltzmann equation at a constant relaxation time, on r²SCAN's bands with spin–orbit coupling", "program": "The DFT code and BoltzTraP2 26.3.1", "known_error": "In our only tests with gaps over 1 eV in r²SCAN, on three oxides and TiCoSb, whose gaps reach 2.2 eV, it fell short of all 14 measured coefficients, typically by a third."}, "notes": ["BoltzTraP2 interpolated the bands from 147 k-points that symmetry leaves distinct, and misses further points near the edges by about 2 meV.", "Each mass is that of one parabolic band with as many holes and the same conductivity or Seebeck coefficient.", "The values without an axis are for grains of all orientations side by side.", "While one sign of carrier conducts, the coefficient depends on how the relaxation time changes with energy, and not on its length. The second set of values has scattering in proportion to the density of states, which in doped crystals missed measurements by more, nearly always falling short, and sometimes had the wrong sign.", "Doping only moves the Fermi level in the static crystal's bands, which is crude at 10²¹ per cm³. Phonon drag and polarons are left out, and whether the crystal can be so doped or so heated isn't calculated.", "The remaining notes are on the crystal's structure and ground state.", "In a wide-gap oxide of Ti, V, Nb, Ta, Mo or W, the gap in r²SCAN is typically 0 to 15% below the measured edge of absorption, by our tests."], "caution": "Some of these results are doubtful; see the notes after them.", "values": {"net_doping_per_cm3": [1e+18, 1e+19, 1e+20, 1e+21], "seebeck_coefficient_microvolt_per_K": {"300 K": [696, 498, 304, 138], "600 K": [788, 590, 392, 200], "900 K": [827, 629, 431, 234]}, "seebeck_coefficient_with_scattering_by_density_of_states_microvolt_per_K": {"300 K": [616, 418, 225, 65], "600 K": [719, 521, 324, 138], "900 K": [775, 577, 379, 186]}, "seebeck_coefficient_by_axis_microvolt_per_K": {"a": {"300 K": [701, 503, 309, 142], "600 K": [790, 592, 394, 201], "900 K": [826, 628, 430, 232]}, "c": {"300 K": [663, 465, 269, 100], "600 K": [769, 571, 374, 190], "900 K": [839, 640, 443, 253]}}, "conductivity_over_relaxation_time_1e18_per_ohm_m_s": {"300 K": [0.013, 0.13, 1.3, 11], "600 K": [0.0093, 0.093, 0.92, 8.3], "900 K": [0.0066, 0.066, 0.66, 6.1]}, "conductivity_over_relaxation_time_by_axis_1e18_per_ohm_m_s": {"a": {"300 K": [0.018, 0.18, 1.7, 15], "600 K": [0.013, 0.13, 1.2, 11], "900 K": [0.009, 0.09, 0.89, 8.3]}, "c": {"300 K": [0.0049, 0.049, 0.47, 3.2], "600 K": [0.0026, 0.026, 0.26, 2.2], "900 K": [0.0018, 0.018, 0.18, 1.7]}}, "fermi_level_below_the_valence_band_top_eV": {"300 K": [-0.14, -0.08, -0.02, 0.06], "600 K": [-0.36, -0.24, -0.12, 0.01], "900 K": [-0.6, -0.42, -0.24, -0.05]}, "conductivity_mass_in_electron_masses": {"300 K": [2.1, 2.1, 2.1, 2.5], "600 K": [3.0, 3.0, 3.1, 3.4], "900 K": [4.3, 4.3, 4.3, 4.6]}, "seebeck_mass_in_electron_masses": {"300 K": [4.8, 4.8, 4.9, 5.4], "600 K": [4.9, 4.9, 4.9, 4.8], "900 K": [4.4, 4.4, 4.4, 4.3]}, "highest_power_factor_over_relaxation_time_1e10_W_per_m_K2_s": {"300 K": 22, "600 K": 33, "900 K": 33}, "doping_at_that_power_factor_per_cm3": {"300 K": 1e+21, "600 K": 1e+21, "900 K": 1e+21}, "seebeck_coefficient_at_that_power_factor_microvolt_per_K": {"300 K": 141, "600 K": 200, "900 K": 234}, "gap_of_these_bands_eV": 3.56}, "structure": {"cell": {"a": 4.816, "c": 15.602}, "sites": [["Ca", "3a", 0, 0, 0], ["Ti", "3b", 0, 0, 0.5], ["B", "6c", 0, 0, 0.2385], ["O", "18f", 0.0273, 0.4082, 0.9071]], "relaxed_in": "r²SCAN", "starting_structure": "a calculated one, made by putting other elements into a structure from the Materials Project or the Crystallography Open Database and relaxing it with the learned potential PET-OMat"}, "ground_state": {"method": "r²SCAN", "program": "dft", "energy_above_hull_meV_per_atom": 7, "magnetic_order": "none"}, "notes_on_the_results": {"notes": ["The bands have a gap of 3.56 eV, against a gap of 3.56 eV without spin–orbit coupling.", "Within 0.3 eV of their top, the valence bands have maxima at the zone-boundary point k = (0, 0.5, 1) (3 valleys), at Γ (one valley, shared by 2 bands, 0.26 eV lower) and at a point near k = (0.55, −0.24, 1.26) (6 valleys, 0.28 eV lower). Here k is in the reciprocal axes of the conventional cell. Valleys with a barrier of under 15 meV between them count as one.", "The highest power factor is sought among the dopings of 10¹⁷ to 10²¹ per cm³ that give the coefficient the carriers' own sign, and leave the Fermi level within 0.5 eV of the gap. At 600 and 900 K it is still rising at one of those limits."]}, "run_times": {"this_property": ["r²SCAN+SOC single point with band energies, 2 runs (10 atoms, 98 k-points): 10 s (bands at 74 k-points) and 12 s (bands at 101 k-points) on 16 vCPUs (AMD EPYC).", "BoltzTraP2, band interpolation and Boltzmann transport (10 atoms, 11 bands, 147 irreducible k-points): 6 s on 4 vCPUs (Intel Xeon).", "BoltzTraP2, band interpolation and search for valleys (10 atoms, 11 bands, 147 irreducible k-points): 3 s on 4 vCPUs (Intel Xeon).", "Together these used 6.5 vCPU-minutes."]}}